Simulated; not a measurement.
{"formula": "CmZnSbO", "space_group": "P4/nmm", "property": "Mössbauer parameters", "of": {"nucleus": "121Sb"}, "method": {"name": "r²SCAN", "program": "dft", "known_error": "In our tests its isomer shifts missed 16 measured ones by 0.5 mm/s on average, and its quadrupole couplings missed 83 measured ones of various elements, three of them Sb's, by 10% in the median."}, "notes": ["The parameters are for atoms at rest. Velocities are for the γ ray of 37.13 keV. The coupling is eQVzz, for the ground level's tabulated quadrupole moment Q of −543 mb (Stone, IAEA, INDC(NDS)-0833, 2021).", "The hyperfine field rests on the calculated magnetic order, leaves out its orbital and dipolar parts, and isn't given as a value. At Sb in Pd₂MnSb it was 15% too large (Phys. Rev. C 13, OSTI 7362589).", "The isomer shift is against InSb, from the density at the nucleus by a straight line that is fitted to the measured shifts of 16 sites. In our tests that line put InSb itself at +0.47 mm/s, and not at zero. How well it ranks similar crystals hasn't been tested.", "Spin–orbit coupling is left out, which can move the gradients at and beside Cm and Sb. In our tests it moved some heavy elements' by next to nothing, and Bi's in Bi₂Se₃ by over half.", "The gradients are those of the magnetic state, whose order, uneven filling of the orbitals or slight distortion can give a site a gradient or an asymmetry that the structure's symmetry forbids.", "The remaining notes are on the crystal's structure and ground state.", "Nearly all the compounds of Cm from which the hull is built are copies of like elements' compounds, so a missing competing phase is likelier than usual.", "The ground state's two gaps alone don't show whether spin–orbit coupling has inverted the bands.", "With spin–orbit coupling a gap in r²SCAN is usually too narrow, unless the bands are inverted, so it needn't be nearer the real one than the gap without.", "r²SCAN can choose the wrong magnetic order, or give one to a crystal that really has none."], "caution": "The crystal's structure or ground state is in some doubt; see the notes after the results.", "structure": {"origin_choice": 2, "cell": {"a": 4.129, "c": 9.503}, "sites": [["Cm", "2c", 0.25, 0.25, 0.3824], ["Zn", "2a", 0.75, 0.25, 0], ["Sb", "2c", 0.25, 0.25, 0.8161], ["O", "2b", 0.75, 0.25, 0.5]], "relaxed_in": "r²SCAN", "starting_structure": "a guess, made by putting other elements into another crystal's structure, with its cell estimated from like compounds, by learned potentials and a fit to DFT's volumes"}, "values": {"sites": {"Sb": {"isomer_shift_mm_per_s": 0.78, "quadrupole_coupling_mm_per_s": -2.54, "Vzz_1e21_V_per_m2": 5.8, "asymmetry": 0, "Vzz_axis": "along c", "contact_hyperfine_field_T": null}}}, "ground_state": {"method": "r²SCAN", "program": "dft", "energy_above_hull_meV_per_atom": 0, "magnetic_order": "antiferromagnetic"}, "notes_on_the_results": {"notes": ["At Sb the calculation gives a contact hyperfine field of size 1.7 T.", "By Löwdin's projections, Sb's valence shell holds 1.69 s and 4.36 p electrons, of which the p orbital along the axis of Vzz holds 1.43 electrons, and the two across it 1.46 each on average. These counts move charge from anions to cations, so they compare only between sites with like neighbours, and to about 0.03 electron. In our tests an imbalance of under 0.2 electron followed the gradient poorly. In a few test crystals an s electron was worth about −19 mm/s of shift, and a p electron +1.", "The remaining notes are on the crystal's structure and ground state.", "In r²SCAN, a gap as narrow as this crystal's is often half the real one, or less."]}, "run_times": {"this_property": ["r²SCAN single point with electric field gradients (8 atoms, 256 k-points, spin-polarised): 77 s on 4 vCPUs (Intel Xeon).", "r²SCAN single point (8 atoms, 256 k-points, spin-polarised): 91 s on 4 vCPUs (Intel Xeon).", "Together these used 11 vCPU-minutes."]}}